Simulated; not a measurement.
{"material": "amorphous Ti₀.₇Al₀.₃O₁.₈₅ on GaN", "family": "amorphous insulators on GaN and silicon carbide", "design": {"channel": "GaN", "host": "Ti", "guest": "Al", "share": 0.3, "nitrogen": 0}, "what": "one cell of amorphous Ti₀.₇Al₀.₃O₁.₈₅", "formula": "Al12Ti28O74", "method": "Quenched from the melt with the learned potential PET-MAD, which also gave the vibrations, and relaxed with its cell in r²SCAN (our DFT code). The gap with vibrations is from one snapshot, so its difference from the gap at rest is noisy. A gap is at Γ. It passes over one filled level for every 20 anions, and up to as many empty ones that are spread over fewer than ten atoms. The number of empty levels that are passed over is 4 in r²SCAN, 3 in HSE06, and in dielectric-dependent PBE0 3 at rest and 4 in the snapshot. So those four gaps may not all end on the same level. With 3 empty levels passed over in each, and the same filled ones, the gaps would be 3.73, 5.01, 6.02 and 5.76 eV. Our DFT code is version 0.2.0, and VASP is version 6.6.1, in our patched build r10. PET-MAD gives forces in two ways, as the gradient of its energy and by a quicker direct prediction, which needn't agree with it. This cell was quenched with the gradient, and the glasses in the method's own check against measurements with the direct forces. The optical permittivity is from r²SCAN in VASP.", "check_against_measurements": {"summary": "Barriers for holes were compared with 18 photoemission values from three groups, mostly of simple oxides on GaN. A change of insulator within one group's values was 0.63 eV off, against 1.03 eV for predicting no change, but among the metal oxides alone it was hardly better than predicting no change. Barriers for electrons failed the same check (1.6 eV off, no better than no change), and oxynitrides, the interface's own dipole and the other properties are unchecked.", "properties": {"barrier for holes": {"bar": "missed, with an error in a change of 0.63 eV, where 0.5 was allowed and predicting no change gives 1.03", "least_change_taken_as_resolved": "0.65 eV"}}, "failed": {"barrier for electrons": "an error in a change of 1.63 eV, against a bar of 0.50 and 1.60 for predicting no change"}}, "known_limit": "Against 12 measured cases on GaN and SiC, ten of this method's conduction edges were within about 0.8 eV, as often high as low. MgO's was about 3 eV too low, and that of an oxide of Al and Ti 1.5 eV too high. So a change in the barrier for electrons between insulators was no better than predicting none.", "caveats": ["By our own rule, a cell is partly crystallised if its cations' strongest Bragg peak is over half a perfect crystal's. Glassy ones have 0.15 to 0.4 of it, and some lie between.", "The hybrid's gaps of these glasses can miss those of real films by about 2 eV either way. Silica's is 9.9 eV against a measured 8.9 (Afanas'ev and Stesmans, 2000), and MgO's barriers on GaN are 2.3 eV for holes and 0.1 for electrons, against a measured 1.2 and 2.8 (Supardan and colleagues, 2019)."], "quench_ps": 13.8, "partly_crystallised": false, "density_g_cm3": 2.856, "optical_permittivity_zz": 3.649, "gap_ev": {"r2scan": 3.771, "hse06": 5.006, "dielectric_dependent_pbe0": 6.024, "dielectric_dependent_pbe0_with_vibrations": 5.781}, "cations": {"Al": {"anions_around": 4.25, "median_bond_angstrom": 1.777}, "Ti": {"anions_around": 4.857, "median_bond_angstrom": 1.863}}, "largest_force_left_ev_angstrom": 0.025, "structure_from_learned_potential": {"lattice_angstrom": [[11.935, 0.0, 0.0], [0.0, 11.935, 0.0], [0.0, 0.0, 11.935]], "sites_fractional": [["Ti", 0.9228, 0.7065, 0.0431], ["Al", 0.2624, 0.4767, 0.4095], ["Al", 0.5656, 0.5417, 0.0332], ["Al", 0.7638, 0.0973, 0.6956], ["Ti", 0.3636, 0.589, 0.8668], ["O", 0.4968, 0.6079, 0.9233], ["O", 0.4577, 0.1657, 0.3476], ["O", 0.7993, 0.042, 0.0378], ["Ti", 0.2109, 0.0415, 0.8421], ["O", 0.2401, 0.179, 0.9097], ["O", 0.5466, 0.3839, 0.0076], ["O", 0.4285, 0.1694, 0.0574], ["Ti", 0.607, 0.8446, 0.6224], ["O", 0.8854, 0.2558, 0.4188], ["O", 0.5768, 0.5166, 0.349], ["O", 0.6607, 0.9146, 0.1777], ["O", 0.9073, 0.7688, 0.1756], ["O", 0.7031, 0.213, 0.6165], ["O", 0.4752, 0.5349, 0.1567], ["Al", 0.8477, 0.494, 0.9732], ["O", 0.5489, 0.7053, 0.5832], ["Ti", 0.7661, 0.1825, 0.4717], ["Al", 0.6938, 0.4304, 0.3894], ["Ti", 0.6642, 0.8187, 0.0616], ["O", 0.6209, 0.1307, 0.1728], ["O", 0.1128, 0.6847, 0.5305], ["Ti", 0.8317, 0.1813, 0.9597], ["O", 0.1898, 0.5986, 0.3326], ["O", 0.5171, 0.9415, 0.3584], ["Al", 0.9424, 0.8719, 0.2701], ["O", 0.8256, 0.1427, 0.8181], ["Ti", 0.742, 0.8733, 0.8414], ["Ti", 0.156, 0.0096, 0.3128], ["O", 0.0207, 0.8922, 0.6286], ["O", 0.6551, 0.7488, 0.329], ["O", 0.6717, 0.2226, 0.979], ["O", 0.0077, 0.7904, 0.3771], ["Ti", 0.1275, 0.8424, 0.5194], ["O", 0.7896, 0.7776, 0.9823], ["Ti", 0.401, 0.034, 0.3566], ["O", 0.2089, 0.3556, 0.4888], ["Ti", 0.0538, 0.6478, 0.4004], ["O", 0.5904, 0.3143, 0.781], ["Ti", 0.6477, 0.3709, 0.6554], ["Ti", 0.8961, 0.4946, 0.5522], ["O", 0.6927, 0.8825, 0.5042], ["O", 0.9561, 0.5344, 0.4187], ["O", 0.3326, 0.4041, 0.3055], ["O", 0.9906, 0.4001, 0.6144], ["Ti", 0.8867, 0.3138, 0.2723], ["Ti", 0.3012, 0.101, 0.0792], ["O", 0.144, 0.8889, 0.8486], ["O", 0.3055, 0.0219, 0.2294], ["O", 0.3133, 0.0406, 0.7394], ["O", 0.4849, 0.9287, 0.6122], ["O", 0.164, 0.1568, 0.3406], ["Ti", 0.7575, 0.0556, 0.1786], ["O", 0.1944, 0.1958, 0.1241], ["O", 0.8216, 0.9505, 0.2988], ["O", 0.7531, 0.4422, 0.525], ["O", 0.7024, 0.7523, 0.7515], ["O", 0.226, 0.8581, 0.3673], ["O", 0.3536, 0.5612, 0.4843], ["O", 0.6891, 0.0888, 0.3775], ["O", 0.0449, 0.9705, 0.2266], ["O", 0.2385, 0.7785, 0.1433], ["O", 0.2621, 0.9756, 0.9883], ["O", 0.2766, 0.706, 0.92], ["Ti", 0.4567, 0.5818, 0.59], ["Ti", 0.7862, 0.6148, 0.7587], ["Ti", 0.4703, 0.4302, 0.2616], ["O", 0.3776, 0.5957, 0.716], ["O", 0.7244, 0.4726, 0.7491], ["O", 0.1119, 0.1882, 0.5725], ["O", 0.6173, 0.889, 0.9395], ["O", 0.534, 0.4454, 0.5943], ["O", 0.8899, 0.8957, 0.8278], ["Al", 0.0211, 0.9137, 0.7757], ["Ti", 0.2269, 0.3349, 0.8767], ["Ti", 0.6644, 0.3641, 0.9087], ["Ti", 0.0213, 0.0573, 0.5941], ["O", 0.6932, 0.9695, 0.7228], ["O", 0.8303, 0.3509, 0.9404], ["O", 0.7007, 0.5148, 0.9764], ["O", 0.8833, 0.5979, 0.869], ["O", 0.325, 0.4463, 0.9043], ["O", 0.0601, 0.7556, 0.9995], ["O", 0.0145, 0.3458, 0.199], ["O", 0.1131, 0.373, 0.9689], ["O", 0.7882, 0.4267, 0.279], ["O", 0.3175, 0.0774, 0.4951], ["Ti", 0.1977, 0.8121, 0.9854], ["Al", 0.3483, 0.9794, 0.6117], ["Al", 0.1187, 0.3342, 0.6113], ["Ti", 0.5576, 0.6585, 0.2628], ["O", 0.1907, 0.3469, 0.7343], ["O", 0.9782, 0.1832, 0.0064], ["O", 0.9182, 0.5608, 0.0795], ["O", 0.2494, 0.8722, 0.5928], ["O", 0.6544, 0.2889, 0.4079], ["O", 0.0835, 0.9942, 0.4628], ["O", 0.6087, 0.6798, 0.1137], ["Al", 0.2184, 0.1987, 0.4665], ["Al", 0.5951, 0.1949, 0.3063], ["O", 0.8305, 0.1944, 0.2005], ["O", 0.549, 0.3126, 0.213], ["Al", 0.5575, 0.2389, 0.0767], ["Ti", 0.0735, 0.2742, 0.0779], ["Ti", 0.6706, 0.9022, 0.3548], ["Ti", 0.2717, 0.7383, 0.2785], ["O", 0.8721, 0.6195, 0.6357], ["O", 0.0668, 0.0581, 0.7489], ["O", 0.8691, 0.086, 0.5834], ["O", 0.4223, 0.7184, 0.2883]]}, "structure_after_r2scan": {"lattice_angstrom": [[12.082, 0.166, -0.186], [0.166, 11.245, 0.156], [-0.186, 0.156, 12.198]], "sites_fractional": [["Ti", 0.9535, 0.6762, 0.0942], ["Al", 0.254, 0.4901, 0.4142], ["Al", 0.5583, 0.5329, 0.0292], ["Al", 0.7624, 0.1249, 0.6859], ["Ti", 0.3617, 0.5906, 0.8622], ["O", 0.499, 0.5961, 0.9085], ["O", 0.4794, 0.1577, 0.3898], ["O", 0.8106, 0.01, 0.0365], ["Ti", 0.2028, 0.0385, 0.8491], ["O", 0.2097, 0.1925, 0.8862], ["O", 0.5409, 0.3674, 0.0113], ["O", 0.4335, 0.1317, 0.0673], ["Ti", 0.6024, 0.8627, 0.603], ["O", 0.8939, 0.2344, 0.3869], ["O", 0.571, 0.5102, 0.3277], ["O", 0.6579, 0.9064, 0.1676], ["O", 0.9874, 0.7261, 0.2358], ["O", 0.7182, 0.2472, 0.601], ["O", 0.4622, 0.5338, 0.1444], ["Al", 0.8424, 0.4884, 0.9672], ["O", 0.529, 0.7268, 0.5834], ["Ti", 0.7781, 0.1845, 0.4612], ["Al", 0.7021, 0.4403, 0.3638], ["Ti", 0.6837, 0.8094, 0.0581], ["O", 0.6319, 0.1258, 0.1837], ["O", 0.1205, 0.6637, 0.5178], ["Ti", 0.8377, 0.1589, 0.9663], ["O", 0.1792, 0.5985, 0.3235], ["O", 0.5317, 0.9297, 0.3492], ["Al", 0.9621, 0.8714, 0.2883], ["O", 0.8081, 0.0953, 0.8231], ["Ti", 0.7393, 0.9181, 0.8128], ["Ti", 0.162, 0.0203, 0.3356], ["O", 0.0276, 0.8844, 0.6388], ["O", 0.6628, 0.7273, 0.3168], ["O", 0.668, 0.1948, 0.9831], ["O", 0.9934, 0.8109, 0.4198], ["Ti", 0.128, 0.8263, 0.5314], ["O", 0.8248, 0.7596, 0.0612], ["Ti", 0.4207, 0.0225, 0.4031], ["O", 0.1921, 0.376, 0.4962], ["Ti", 0.0375, 0.656, 0.3885], ["O", 0.6366, 0.3456, 0.7752], ["Ti", 0.6646, 0.4106, 0.6386], ["Ti", 0.8749, 0.529, 0.5603], ["O", 0.6993, 0.8614, 0.497], ["O", 0.9315, 0.5578, 0.4221], ["O", 0.3299, 0.4062, 0.3229], ["O", 0.9606, 0.4071, 0.6033], ["Ti", 0.8885, 0.3052, 0.247], ["Ti", 0.3127, 0.0689, 0.114], ["O", 0.1259, 0.8844, 0.8704], ["O", 0.3159, 0.0209, 0.2711], ["O", 0.3046, 0.0267, 0.7497], ["O", 0.4688, 0.9596, 0.5633], ["O", 0.1546, 0.1771, 0.3484], ["Ti", 0.7654, 0.0408, 0.1704], ["O", 0.2092, 0.1843, 0.1165], ["O", 0.828, 0.9323, 0.2806], ["O", 0.7426, 0.4676, 0.4982], ["O", 0.6936, 0.786, 0.7279], ["O", 0.2155, 0.8457, 0.3809], ["O", 0.3471, 0.5829, 0.4783], ["O", 0.7027, 0.0758, 0.3846], ["O", 0.0539, 0.9788, 0.244], ["O", 0.233, 0.7927, 0.1547], ["O", 0.2582, 0.9741, 0.9986], ["O", 0.2874, 0.7089, 0.9362], ["Ti", 0.4391, 0.5996, 0.5924], ["Ti", 0.8179, 0.67, 0.7473], ["Ti", 0.4547, 0.4255, 0.2557], ["O", 0.3592, 0.6076, 0.7137], ["O", 0.754, 0.5331, 0.6875], ["O", 0.1034, 0.2022, 0.5838], ["O", 0.6517, 0.8817, 0.9235], ["O", 0.5304, 0.4636, 0.5974], ["O", 0.8811, 0.8497, 0.8106], ["Al", 0.0128, 0.9018, 0.7806], ["Ti", 0.1996, 0.3551, 0.8685], ["Ti", 0.6637, 0.3462, 0.9206], ["Ti", 0.0225, 0.0588, 0.602], ["O", 0.6713, 0.0037, 0.6897], ["O", 0.8274, 0.3331, 0.9348], ["O", 0.6974, 0.4991, 0.9845], ["O", 0.8723, 0.5962, 0.8678], ["O", 0.3171, 0.4434, 0.9026], ["O", 0.0672, 0.7249, 0.0154], ["O", 0.0214, 0.3245, 0.1873], ["O", 0.0983, 0.3826, 0.9735], ["O", 0.7945, 0.4308, 0.258], ["O", 0.3, 0.0914, 0.5058], ["Ti", 0.1948, 0.8054, 0.0003], ["Al", 0.3341, 0.9843, 0.6165], ["Al", 0.0976, 0.3589, 0.61], ["Ti", 0.5485, 0.6586, 0.2451], ["O", 0.1562, 0.3956, 0.7331], ["O", 0.9851, 0.16, 0.9937], ["O", 0.9232, 0.5248, 0.0804], ["O", 0.255, 0.8587, 0.5992], ["O", 0.6702, 0.2905, 0.3855], ["O", 0.0912, 0.0013, 0.4788], ["O", 0.6016, 0.677, 0.0989], ["Al", 0.2025, 0.2135, 0.4769], ["Al", 0.5965, 0.183, 0.3121], ["O", 0.8341, 0.192, 0.1571], ["O", 0.5181, 0.2905, 0.2152], ["Al", 0.5526, 0.2199, 0.0817], ["Ti", 0.0799, 0.259, 0.0676], ["Ti", 0.677, 0.8848, 0.3481], ["Ti", 0.2665, 0.7358, 0.2868], ["O", 0.911, 0.6642, 0.6372], ["O", 0.055, 0.0564, 0.7561], ["O", 0.87, 0.0939, 0.5871], ["O", 0.4195, 0.7196, 0.2857]]}, "run_times": ["r²SCAN and HSE06 on the channel's crystal in our DFT code (4 atoms): 11 s on 16 vCPUs (Intel Xeon).", "melt and quench of the insulator on the channel with PET-MAD, 10 runs (291 atoms): 1,076 to 4,175 s each on 16 vCPUs (AMD EPYC, Intel Xeon).", "r²SCAN relaxation of the stack in our DFT code, 10 runs (381 atoms): 341 to 623 s each on 16 vCPUs (AMD EPYC, Intel Xeon).", "melt, quench and vibrations of the glass with PET-MAD, on its energy's gradient, 6 runs (114 atoms): 4,438 to 4,756 s each on 4 vCPUs (AMD EPYC).", "r²SCAN relaxation of the glass in our DFT code, 6 runs (114 atoms): 216 to 550 s each on 16 vCPUs (AMD EPYC, Intel Xeon).", "levels of the glass in our DFT code, once with HSE06 and twice with dielectric-dependent PBE0, 6 runs (114 atoms): 362 to 529 s each on 16 vCPUs (AMD EPYC, Intel Xeon)."]}